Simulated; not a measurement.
{"title": "Dissociative adsorption, on bare α-quartz SiO₂(0001), closed by siloxane bridges: Zr(NMe₂)₄ dissociates at its bond to NMe₂", "sort": "dissociative adsorption", "process": "Steps of this sort occur in chemical vapour and atomic layer deposition. These molecules and this surface are one of many combinations that were calculated for comparison, and need not be a working process.", "equation": "Zr(NMe₂)₄ → Zr(NMe₂)₃* + NMe₂*", "notation": "A star marks what is bound to the surface. NMe₂ is dimethylamido.", "surface": "bare α-quartz SiO₂(0001), closed by siloxane bridges", "molecules": ["Zr(NMe₂)₄, tetrakis(dimethylamido)zirconium (TDMAZ)"], "series": [{"series": "on several surfaces: Zr(NMe₂)₄ dissociates at its bond to NMe₂", "what_changes": "the surface", "here": "bare α-quartz SiO₂(0001), closed by siloxane bridges"}, {"series": "on bare α-quartz SiO₂(0001), closed by siloxane bridges: M(NMe₂)₄ dissociates at its bond to NMe₂", "what_changes": "the central atom M", "here": "Zr"}, {"series": "on bare α-quartz SiO₂(0001), closed by siloxane bridges: ZrL₄ dissociates at its bond to L", "what_changes": "the ligand L", "here": "NMe₂"}, {"series": "on bare α-quartz SiO₂(0001), closed by siloxane bridges: a precursor of Zr dissociates at its bond to NMe₂", "what_changes": "the rest of the precursor", "here": "Zr(NMe₂)₄"}], "method": {"slab": "The slab was cut from the bulk crystal, with five planes of Si. Its lowest layers are held at the bulk's places, and their cut bonds are capped with OH. Its top was annealed with the learned potential PET-MAD-S 1.6, and r²SCAN+rVV10 then chose among several forms. The cell has r²SCAN+rVV10's own lattice constants. Its highest filled level lies at its back. For this record DFT relaxed all but the 56 held atoms of the slab's 126 (Si₃₅H₁₄O₇₇), in a periodic cell of 12.88 by 12.88 Å at 120° (1.44 nm²) that is 27.5 Å high. Any DFT that went into making the slab beforehand, as for its lattice constants, was done in our DFT code, another plane-wave PAW code.", "dft": "Plane-wave PAW DFT in VASP 6.6.1, with a cutoff of 500 eV, the Γ point alone, Gaussian smearing of 0.01 eV and a dipole correction. Each gas is one molecule in a box, at the same cutoff. The PAW datasets are VASP's C_GW_new, H_GW, N_GW_new, O_GW_new, Si and Zr_sv_GW, whose projectors are applied in real space on slabs. Structures were converged on r²SCAN+rVV10's own forces, to 0.03 eV/Å unless a doubt says otherwise, by our optimiser, in which a learned potential only chooses the next point. Each energy is then a single point from a fresh start, with its total moment held at a whole number. Where a closed shell on a slab had orbitals that polarise easily, or a narrow gap, a start with opposed moments was tried too, and a triplet if that won, if the gap was narrow or, in r²SCAN+rVV10, if one atom had filled and empty levels close together. A molecule with a small gap was tried at other total moments. Other methods began from r²SCAN+rVV10's moments, and on a slab kept an open shell's total. The lowest state is given, and that search can miss a lower one. The values in HSE06-D3(BJ), rev-vdW-DF2 and RPBE are such single points on r²SCAN+rVV10's structures, and not those methods' own minima or saddles. RPBE has no dispersion term, so can put a state that dispersion binds, as it does a large adsorbed molecule, far too high. Short launches in RPBE start each run, seed its spins, and print the charges of r²SCAN+rVV10's orbitals, which they then hold still. Their energies and forces, of which VASP can warn, aren't used.", "search": "Paths were searched with the potential PET-MAD (PET-MAD-S 1.6, learned from r²SCAN without spin), with D3(BJ) added. From 4 choices of reacting atoms it relaxed 224 poses with the bonds half made, tried to climb from 38 of them to saddles, and drove the bonds from 20 other starts, and found 17 paths, repeats included. A second learned potential made 171 further searches for saddles and relaxed 200 poses of the adsorbed gas. 5 of the lowest paths were then tried in DFT. The record gives one that runs downhill from the gas if there is one, and otherwise the lowest, preferring those without side reactions. Each saddle has a negative curvature in DFT, and was followed down on both sides. A lower path, or another reaction altogether, may exist. Any barrier between the gas and the path's start wasn't searched for in DFT.", "zero_point_terms": "They are harmonic, from the vibrations of 19 atoms at and around the reacting bonds, with all the others held. Each is for r²SCAN+rVV10's own states, and needn't suit a method whose value is between others. None is given for a value whose free molecule isn't wholly among those atoms. DFT's are from central differences of 0.03 Å, which soften the turning of an X–H, so that a free H₂'s or HF's reads up to about 200i cm⁻¹. "}, "known_errors": ["This sort of step missed our check against measurements. Against 2 measured activation energies of water's and methanol's sticking on Si(001), with zero-point terms added, r²SCAN+rVV10 was off by 0.45 eV on average (123% of their mean size), and too low in each. On the same structures the error was 0.27 eV (74%) in HSE06-D3(BJ), 0.33 eV (92%) in rev-vdW-DF2, 0.15 eV (40%) in RPBE. An apparent activation energy of sticking is only a rough measure of the saddle's energy from the gas. No precursor was checked. These checks, and any counts of repeated searches, are from calculations in our DFT code, another code. On our DFT code's structures for 81 cases, VASP's barriers and energies differed from that code's by a mean 0.016 eV in r²SCAN+rVV10 (1.4% of their mean size), by 0.009 eV or less in HSE06-D3(BJ) and RPBE (under 1%), and by 0.031 eV in rev-vdW-DF2 (3%). In the 38 quickest of 64 cases that were repeated whole, r²SCAN+rVV10's values differed by a median 0.013 eV (1%). But three of those searches ended with another path or site, and had values up to fourfold, or 1.5 eV, apart.", "In 97 random steps of this kind, searched with one potential, a second search with twice the tries found a path more than 0.1 eV lower, or one with no barrier, in 16, where barriers averaged 0.9 eV. Three slower ones hadn't ended, and neither search can find a mechanism that wasn't among its routes.", "In our DFT code, a finer k-mesh moved barriers and reaction energies by under 0.01 eV on average (under 1%), and by 0.17 eV at most.", "Energies are electronic ones, extrapolated to no smearing, with no zero-point, thermal or entropy terms and no spin–orbit coupling. They hold for this slab and coverage, and the slab's size wasn't varied for this case."], "doubts": ["This face is a dense and perfect network, which holds both Si atoms of an opened bridge close together. So a high energy here is probably mostly strain, and says little about an amorphous film's siloxane bridges.", "Some of these results are doubtful; see the notes after them."], "reacting_bonds": {"site_and_mechanism": "with the molecule's Zr brought to an O atom bonded to two Si, and its N to a Si atom bonded to four O, across the bond between those", "bonds_to_form": ["Zr127–O81", "N138–Si69"], "bonds_to_break": ["Zr127–N138", "O81–Si69"]}, "outcome": "Two saddles were found on the path.", "values": [{"quantity": "barrier", "definition": "The energy of saddle 2 less that of the path's start. It's the path's largest rise from a minimum to a later saddle.", "eV": {"r²SCAN+rVV10": 3.21, "HSE06-D3(BJ)": 3.22, "rev-vdW-DF2": 3.08, "RPBE": 3.76}, "agreement": "The slab's 3 methods with dispersion span 0.14 eV, or 4% of r²SCAN+rVV10's value.", "zero_point_term_to_add_eV": {"r²SCAN+rVV10": 0.05}}, {"quantity": "saddle's energy from the gas", "definition": "The energy of saddle 2 less that of the reactants apart. It's negative where the saddle lies below the gas's level.", "eV": {"r²SCAN+rVV10": 2.55, "HSE06-D3(BJ)": 2.44, "rev-vdW-DF2": 2.52, "RPBE": 4.7}, "agreement": "The slab's 3 methods with dispersion agree on the sign, and span 0.11 eV, or 4% of r²SCAN+rVV10's value. RPBE, without dispersion, has the same sign as r²SCAN+rVV10."}, {"quantity": "reverse barrier", "definition": "The energy of saddle 2 less that of the path's end. It's the largest such rise on the way back from the path's end.", "eV": {"r²SCAN+rVV10": 1.01, "HSE06-D3(BJ)": 1.03, "rev-vdW-DF2": 0.99, "RPBE": 1.08}, "agreement": "The slab's 3 methods with dispersion span 0.04 eV, or 4% of r²SCAN+rVV10's value.", "zero_point_term_to_add_eV": {"r²SCAN+rVV10": -0.05}}, {"quantity": "largest rise", "definition": "Each method's own largest rise from one state to a later one, between the reactants and the products, among the states that it calculated. In r²SCAN+rVV10 it's from the path's start to saddle 2.", "eV": {"r²SCAN+rVV10": 3.21, "HSE06-D3(BJ)": 3.22, "rev-vdW-DF2": 3.08, "RPBE": 4.7}, "agreement": "The slab's 3 methods with dispersion span 0.14 eV, or 4% of r²SCAN+rVV10's value.", "zero_point_term_to_add_eV": {"r²SCAN+rVV10": 0.05}}, {"quantity": "adsorption energy", "definition": "The energy of the path's start less that of the reactants apart. It's negative where the gas binds, before it reacts. Only places near the reacting sites were searched.", "eV": {"r²SCAN+rVV10": -0.65, "HSE06-D3(BJ)": -0.78, "rev-vdW-DF2": -0.56, "RPBE": 0.94}, "agreement": "The slab's 3 methods with dispersion agree on the sign, and span 0.22 eV, or 34% of r²SCAN+rVV10's value. RPBE, without dispersion, has the opposite sign to r²SCAN+rVV10."}, {"quantity": "reaction energy"}], "notes": ["The first search's path had its top at +2.55 eV from the reactants apart in r²SCAN+rVV10, and a saddle at which none of the step's bonds was clearly changing. So the search was repeated from another seed. It was less sound or not clearly better, so this record gives the first.", "No rate is given, since the barrier or the vibrations that were calculated don't support one.", "HSE06-D3(BJ)'s exact exchange is on VASP's coarser grid (PRECFOCK = Fast). "], "states": {"about": "All of these are r²SCAN+rVV10's, unless a key names another method. An atom's number is its place in the cell, and a bonded neighbour is any atom within about 1.3 times the sum of the covalent radii, which at a saddle can be a mere contact. Energies count from the surface before the step, with any arriving gas far away. An imaginary wavenumber is from DFT's curvature along a direction that the optimiser's model gave, so its size is roughly a lower limit. A slab's gap and edges are those of the whole thin slab at its k-points, surface states and underside included, so they aren't the material's own. Where a molecule has no bound empty level, its LUMO is a state of its box. The dipole is the whole cell's, and is positive where its positive end is on top. Bader's charges are from VASP's smooth valence density, in basins that critic2 found, and in tests lay up to 0.23 e from those of our DFT code (about 6% of Si's, and 10% of H's). ", "in_order": [{"state": "the surface before the step", "is": "a minimum", "lengths_Å": {"O81–Si69": 1.61}, "bonded_neighbours_Å": {"Si69": "O76 1.60, O125 1.61, O81 1.61, O60 1.62", "O81": "Si69 1.61, Si88 1.61"}, "bader_charges_e": {"Si69": 3.24, "O81": -1.61}, "gap_eV": {"r²SCAN+rVV10": 6.52, "HSE06-D3(BJ)": 7.71}, "band_edges_from_the_vacuum_eV": {"r²SCAN+rVV10": {"highest_filled": -8.78, "lowest_empty": -2.26}, "HSE06-D3(BJ)": {"highest_filled": -9.72, "lowest_empty": -2.01}}, "dipole_e_Å": -0.37}, {"state": "the arriving gas", "is": "a molecule of ZrC₈H₂₄N₄", "lengths_Å": {"Zr127–N138": 2.06}, "bonded_neighbours_Å": {"Zr127": "N147 2.06, N129 2.06, N156 2.06, N138 2.06", "N138": "C137 1.44, C139 1.45, Zr127 2.06"}, "bader_charges_e": {"Zr127": 2.34, "N138": -1.32}, "homo_lumo_gap_eV": {"r²SCAN+rVV10": 4.11, "HSE06-D3(BJ)": 4.74}}, {"state": "the path's start", "is": "a minimum", "energy_eV": -0.65, "lengths_Å": {"Zr127–O81": 3.32, "N138–Si69": 3.52, "Zr127–N138": 2.08, "O81–Si69": 1.61}, "bonded_neighbours_Å": {"Si69": "O76 1.60, O125 1.61, O81 1.61, O60 1.63", "O81": "Si69 1.61, Si88 1.62", "Zr127": "N147 2.05, N129 2.06, N156 2.07, N138 2.08", "N138": "C139 1.45, C137 1.45, Zr127 2.08"}, "bader_charges_e": {"Si69": 3.24, "O81": -1.63, "Zr127": 2.33, "N138": -1.3, "sum over the atoms from the gas": 0.06}, "gap_eV": {"r²SCAN+rVV10": 2.26, "HSE06-D3(BJ)": 3.12}, "dipole_e_Å": -0.35}, {"state": "saddle 1", "is": "a saddle", "energy_eV": -0.51, "lengths_Å": {"Zr127–O81": 2.76, "N138–Si69": 2.54, "Zr127–N138": 2.16, "O81–Si69": 1.64}, "angles_deg": {"N138–Zr127–O81": 67, "Si69–O81–Zr127": 111, "Zr127–N138–Si69": 103, "O81–Si69–N138": 79}, "bonded_neighbours_Å": {"Si69": "O76 1.61, O125 1.62, O81 1.64, O60 1.68", "O81": "Si88 1.63, Si69 1.64", "Zr127": "N129 2.05, N147 2.05, N156 2.07, N138 2.16, C137 2.88, C130 2.88", "N138": "C139 1.46, C137 1.47, Zr127 2.16"}, "bader_charges_e": {"Si69": 3.22, "O81": -1.64, "Zr127": 2.34, "N138": -1.28, "sum over the atoms from the gas": 0.14}, "gap_eV": {"r²SCAN+rVV10": 2.78, "HSE06-D3(BJ)": 3.64}, "dipole_e_Å": -0.03}, {"state": "intermediate 1", "is": "a minimum", "energy_eV": -0.61, "lengths_Å": {"Zr127–O81": 2.54, "N138–Si69": 2.06, "Zr127–N138": 2.26, "O81–Si69": 1.67}}, {"state": "saddle 2", "is": "a saddle", "energy_eV": 2.55, "lengths_Å": {"Zr127–O81": 2.03, "N138–Si69": 1.7, "Zr127–N138": 3.92, "O81–Si69": 3.71}, "angles_deg": {"N138–Zr127–O81": 36, "Si69–O81–Zr127": 139, "Zr127–N138–Si69": 147, "O81–Si69–N138": 37}, "bonded_neighbours_Å": {"Si69": "O125 1.62, O76 1.63, O60 1.65, N138 1.70", "O81": "Si88 1.62, Zr127 2.03", "Zr127": "O81 2.03, N129 2.03, N156 2.05, N147 2.06, C130 2.86", "N138": "C139 1.46, C137 1.47, Si69 1.70"}, "bader_charges_e": {"Si69": 3.18, "O81": -1.49, "Zr127": 2.39, "N138": -1.57, "sum over the atoms from the gas": 0.06}, "gap_eV": {"r²SCAN+rVV10": 3.2, "HSE06-D3(BJ)": 4.1}, "dipole_e_Å": 0.36}, {"state": "the path's end", "is": "a minimum", "lengths_Å": {"Zr127–O81": 1.95, "N138–Si69": 1.81, "Zr127–N138": 4.27, "O81–Si69": 4.17}, "bonded_neighbours_Å": {"Si69": "O125 1.60, O60 1.60, O76 1.61, N138 1.81", "O81": "Si88 1.68, Zr127 1.95", "Zr127": "O81 1.95, N129 2.04, N156 2.07, N147 2.08", "N138": "C139 1.50, C137 1.52, Si69 1.81, Si88 1.87"}, "bader_charges_e": {"Si69": 3.19, "O81": -1.44, "Zr127": 2.41, "N138": -1.65, "sum over the atoms from the gas": -0.05}, "gap_eV": {"r²SCAN+rVV10": 2.97, "HSE06-D3(BJ)": 3.88}, "dipole_e_Å": 0.26, "other_bonds_since_the_reactants": "Si88–N138 formed"}]}, "structures": {"about": "Positions in Å of the reacting groups and the atoms that hold them, with the vacuum along +z. The slab is periodic in its plane, so two bonded atoms may be printed a cell apart. The minima and saddles are r²SCAN+rVV10's.", "the path's start": "O60 6.78 5.00 11.71; Si69 6.92 5.10 13.33; O76 7.97 6.26 13.66; O81 5.46 5.39 13.95; Si88 4.19 4.62 13.31; O125 7.45 3.68 13.88; Zr127 5.32 5.54 17.27; C128 5.07 2.41 16.58; N129 4.49 3.71 16.79; C130 3.13 3.62 17.30; H131 5.27 1.88 17.52; H132 4.39 1.76 16.00; H133 6.00 2.48 16.01; H134 2.43 3.26 16.53; H135 2.77 4.60 17.63; H136 3.06 2.95 18.17; C137 8.02 4.48 17.23; N138 7.34 5.68 16.78; C139 8.26 6.78 16.68; H140 8.60 4.65 18.15; H141 7.32 3.66 17.44; H142 8.72 4.10 16.47; H143 7.77 7.67 16.28; H144 9.10 6.54 16.00; H145 8.70 7.04 17.66; C146 2.74 7.45 16.86; N147 4.16 7.20 16.96; C148 4.91 8.42 17.21; H149 2.21 6.54 16.56; H150 2.50 8.23 16.12; H151 2.32 7.78 17.82; H152 5.96 8.19 17.44; H153 4.90 9.10 16.35; H154 4.51 8.98 18.08; C155 4.82 6.46 20.26; N156 5.26 5.44 19.34; C157 5.64 4.23 20.04; H158 4.54 7.37 19.73; H159 3.95 6.12 20.85; H160 5.61 6.72 20.99; H161 5.94 3.44 19.34; H162 6.48 4.40 20.73; H163 4.80 3.83 20.63", "saddle 1": "O60 6.70 5.02 11.88; Si69 6.90 5.09 13.55; O76 7.99 6.27 13.62; O81 5.37 5.35 14.06; Si88 4.15 4.61 13.28; O125 7.39 3.58 13.84; Zr127 5.24 5.40 16.82; C128 4.35 2.29 16.57; N129 4.09 3.70 16.73; C130 2.84 3.93 17.43; H131 4.51 1.79 17.54; H132 3.49 1.78 16.10; H133 5.22 2.12 15.93; H134 1.97 3.71 16.80; H135 2.75 4.98 17.75; H136 2.77 3.32 18.35; C137 7.74 4.00 16.62; N138 7.25 5.27 16.06; C139 8.21 6.31 16.43; H140 7.93 4.09 17.70; H141 7.02 3.19 16.46; H142 8.68 3.69 16.14; H143 7.87 7.29 16.07; H144 9.19 6.12 15.98; H145 8.33 6.38 17.52; C146 2.84 7.52 16.84; N147 4.24 7.19 16.74; C148 5.06 8.38 16.90; H149 2.21 6.67 16.57; H150 2.57 8.35 16.16; H151 2.56 7.85 17.85; H152 6.13 8.12 16.88; H153 4.89 9.10 16.09; H154 4.86 8.90 17.85; C155 5.85 6.45 19.73; N156 5.69 5.32 18.84; C157 5.80 4.08 19.57; H158 5.79 7.39 19.19; H159 5.07 6.46 20.51; H160 6.82 6.42 20.25; H161 5.69 3.21 18.91; H162 6.77 3.99 20.08; H163 5.03 4.00 20.36", "saddle 2": "O60 6.80 5.05 11.95; Si69 7.11 4.99 13.57; O76 8.19 6.21 13.64; O81 3.67 5.32 14.93; Si88 3.74 4.62 13.47; O125 7.51 3.43 13.76; Zr127 2.70 5.19 16.71; C128 3.37 2.04 17.18; N129 2.88 3.34 17.55; C130 2.20 3.34 18.84; H131 4.06 1.64 17.93; H132 2.55 1.31 17.07; H133 3.90 2.09 16.23; H134 1.35 2.64 18.85; H135 1.79 4.34 19.06; H136 2.87 3.07 19.66; C137 6.11 3.98 15.91; N138 6.23 5.14 15.01; C139 6.12 6.39 15.76; H140 5.24 4.11 16.56; H141 6.00 3.05 15.36; H142 7.00 3.91 16.56; H143 5.45 7.09 15.28; H144 7.10 6.86 15.92; H145 5.69 6.17 16.74; C146 -0.33 4.53 16.87; N147 0.68 5.57 16.71; C148 0.10 6.88 16.92; H149 0.09 3.54 16.63; H150 -1.18 4.70 16.20; H151 -0.73 4.50 17.90; H152 0.84 7.67 16.75; H153 -0.73 7.07 16.23; H154 -0.29 7.00 17.95; C155 3.55 7.95 17.38; N156 3.49 6.62 17.94; C157 4.05 6.56 19.27; H158 3.18 7.96 16.34; H159 2.94 8.67 17.95; H160 4.58 8.34 17.34; H161 4.01 5.53 19.66; H162 5.11 6.87 19.28; H163 3.52 7.21 19.97", "the path's end": "O60 6.78 5.06 11.82; Si69 6.97 5.03 13.41; O76 7.90 6.27 13.83; O81 3.51 3.71 15.34; Si88 4.07 4.30 13.86; O125 7.61 3.63 13.84; Zr127 2.43 3.37 16.93; C128 4.16 0.71 17.28; N129 3.12 1.62 17.72; C130 2.44 1.17 18.91; H131 4.91 0.55 18.06; H132 3.74 -0.28 17.01; H133 4.66 1.11 16.39; H134 1.94 0.19 18.76; H135 1.66 1.88 19.21; H136 3.13 1.06 19.77; C137 6.07 4.19 15.80; N138 5.62 5.03 14.61; C139 5.30 6.36 15.22; H140 5.37 4.38 16.61; H141 6.06 3.13 15.55; H142 7.08 4.50 16.08; H143 5.06 7.08 14.46; H144 6.17 6.70 15.79; H145 4.45 6.22 15.89; C146 -0.43 2.12 17.07; N147 0.36 3.31 16.83; C148 -0.47 4.50 16.87; H149 0.20 1.22 17.01; H150 -1.23 2.00 16.32; H151 -0.91 2.13 18.06; H152 0.11 5.40 16.63; H153 -1.31 4.45 16.15; H154 -0.92 4.66 17.87; C155 2.60 6.27 17.80; N156 2.89 4.92 18.23; C157 3.35 4.87 19.59; H158 2.29 6.29 16.74; H159 1.78 6.72 18.38; H160 3.47 6.93 17.90; H161 3.55 3.83 19.89; H162 4.27 5.45 19.74; H163 2.60 5.27 20.29"}, "notes_on_the_results": {"doubts": ["At saddle 2 none of the step's own bonds is clearly forming or breaking: each is either well beyond a bond's length or little changed by the unstable mode, in which H145 moves most. So it's either a very loose saddle or that of another motion on the way, such as a group's turning. Values that rest on it are this path's, and a better path may lie lower."]}, "run_times": ["search for the step's paths with the learned potential PET-MAD and D3(BJ), 2 runs (163 atoms): 9,592 to 11,453 s each on 16 vCPUs (AMD EPYC).", "first guesses at the step's saddles with the learned potential PET-MAD and D3(BJ), 2 runs (163 atoms): 881 to 967 s each on 16 vCPUs (AMD EPYC).", "searches for saddles and their ends with a learned potential, and not DFT, 6 runs (163 atoms): 24 to 415 s each on one shared H100.", "turning groups about their bonds, with no energies, 2 runs: 3 to 4 s each on 4 vCPUs (AMD EPYC, Intel Xeon).", "relaxations with a learned potential, and not DFT, 3 runs (163 atoms): 15 to 130 s each on one shared H100.", "checks of the proposed structures with the learned potential PET-MAD and D3(BJ), 2 runs (163 atoms): 634 to 1,185 s each on 8 vCPUs (AMD EPYC).", "r²SCAN+rVV10 relaxation in VASP, with the learned potential PET-MAD choosing the steps, 9 runs (126 to 163 atoms): 474 to 1,723 s each on 32 vCPUs (AMD EPYC, Intel Xeon).", "r²SCAN+rVV10 single point in VASP, after a rough start in RPBE, 19 runs (126 to 163 atoms): 289 to 1,587 s each on 32 vCPUs (AMD EPYC, Intel Xeon).", "r²SCAN+rVV10 relaxation of a molecule in VASP, with the learned potential PET-MAD choosing the steps, 3 runs (37 atoms): 1,637 to 2,832 s each on 8 vCPUs (AMD EPYC, Intel Xeon).", "r²SCAN+rVV10 single point of a molecule in VASP, after a rough start in RPBE (37 atoms): 301 s on 8 vCPUs (Intel Xeon).", "r²SCAN+rVV10 search for saddles and their ends in VASP, with the learned potential PET-MAD choosing the steps, 2 runs (163 atoms): 10,141 to 23,375 s each on 32 vCPUs (AMD EPYC).", "search for the lowest product with the learned potential PET-MAD and D3(BJ) (163 atoms): 776 s on 16 vCPUs (AMD EPYC).", "rev-vdW-DF2 single point of a molecule in VASP, after a rough start in RPBE (37 atoms): 6,648 s on 8 vCPUs (AMD EPYC).", "RPBE single point of a molecule in VASP, after a rough start in RPBE (37 atoms): 1,437 s on 8 vCPUs (AMD EPYC).", "HSE06-D3(BJ) single point of a molecule in VASP, after a rough start in RPBE (37 atoms): 253 s on 8 vCPUs (AMD EPYC).", "rev-vdW-DF2 single point in VASP, after a rough start in RPBE, 9 runs (126 to 163 atoms): 302 to 904 s each on 16 vCPUs (AMD EPYC, Intel Xeon).", "RPBE single point in VASP, after a rough start in RPBE, 9 runs (126 to 163 atoms): 255 to 619 s each on 16 vCPUs (AMD EPYC, Intel Xeon).", "HSE06-D3(BJ) single point in VASP, after a rough start in RPBE, 9 runs (126 to 163 atoms): 419 to 2,835 s each on 32 vCPUs (AMD EPYC, Intel Xeon).", "r²SCAN+rVV10 force constants by finite differences in VASP, 9 runs (126 to 163 atoms): 3,399 to 18,712 s each on 32 vCPUs (AMD EPYC, Intel Xeon).", "r²SCAN+rVV10 force constants by finite differences in VASP, 2 runs (37 atoms): 10,023 to 15,279 s each on 8 vCPUs (AMD EPYC)."]}